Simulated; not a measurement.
{"formula": "Cu2MgO4", "space_group": "R3m", "property": "altermagnetism and spin splitting", "method": {"name": "r²SCAN", "program": "dft", "known_error": "Its classing of a given order agreed with a second analysis for all 137 antiferromagnets in our tests, so it is as sure as the calculated order and structure."}, "notes": ["These values belong to the calculated collinear order, which may well not be the real one, and another order would have others.", "The remaining notes are on the crystal's structure and ground state.", "Without a U, r²SCAN can turn an insulating oxide or halide with moments into a metal.", "r²SCAN can give a metal moments that are too large, or that the real one lacks, and can choose the wrong order."], "caution": "The crystal's structure or ground state is in some doubt; see the notes after the results.", "values": {"is_altermagnet": false, "largest_spin_moment_within_a_sphere_μB": 0.88}, "structure": {"cell": {"a": 5.854, "c": 14.271}, "sites": [["Cu", "3a", 0, 0, 0], ["Cu", "9b", 0.165, 0.835, 0.4535], ["Mg", "3a", 0, 0, 0.2377], ["Mg", "3a", 0, 0, 0.6191], ["O", "3a", 0, 0, 0.3781], ["O", "3a", 0, 0, 0.864], ["O", "9b", 0.1559, 0.8441, 0.7108], ["O", "9b", 0.181, 0.819, 0.1957]], "relaxed_in": "r²SCAN", "starting_structure": "a calculated one from the Materials Project"}, "ground_state": {"method": "r²SCAN", "program": "dft", "energy_above_hull_meV_per_atom": 74, "magnetic_order": "antiferromagnetic"}, "notes_on_the_results": {"notes": ["In the calculated order, spins are parallel out to 2.90 Å, and opposed in 2/3 of the Cu2–Cu2 pairs at 2.96 Å and in 2/3 of the Cu1–Cu2 pairs at 3.39 Å. An element's sites are numbered as they come in the structure. The real crystal's pattern can be another.", "It isn't an altermagnet, since a translation takes one spin's atoms to the other's, which makes the two spins' bands the same at every k-point. None of the orders that were searched is one.", "The remaining notes are on the crystal's structure and ground state.", "Another structure of this formula, one from the Materials Project in space group I4_1/a, lies 62 meV per atom below the crystal.", "In its magnetic order, a distortion strains the crystal by up to 1.5% and shifts atoms by up to 0.05 Å, which is averaged out in the structure that is given."]}}